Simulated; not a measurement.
{"formula": "Ra3CaPb2O6", "space_group": "P-3m1", "property": "spin–orbit splittings at the band edges", "method": {"name": "r²SCAN with spin–orbit coupling", "program": "dft", "known_error": "In our tests on 11 semiconductors with no atom heavier than tellurium, r²SCAN's split-off energies were typically 5% under the measured ones (in Carrier and Wei, arXiv:cond-mat/0403409), while its gaps are usually too narrow, and its spin splittings have had only one test against measurement (Sakano et al., arXiv:1205.3005)."}, "notes": ["The bands, and so the gap, were made self-consistent with spin–orbit coupling, with no atom moved.", "The crystal has an inversion, which with time reversal keeps every level twofold, so no band's spins are split.", "Coordinates of k are in the reciprocal axes of the conventional cell.", "The remaining notes are on the crystal's structure and ground state.", "Nearly all the compounds of Ra from which the hull is built are copies of like elements' compounds, so a missing competing phase is likelier than usual.", "The gap in r²SCAN is typically 20 to 30% too narrow, by our tests."], "structure": {"cell": {"a": 6.288, "c": 7.229}, "sites": [["Ra", "1a", 0, 0, 0], ["Ra", "2d", "1/3", "2/3", 0.3831], ["Ca", "1b", 0, 0, 0.5], ["Pb", "2d", "1/3", "2/3", 0.8614], ["O", "6i", 0.1707, 0.8293, 0.6938]], "relaxed_in": "r²SCAN", "starting_structure": "a guess, made by putting other elements into another crystal's structure, with its cell estimated from like compounds, by learned potentials and a fit to DFT's volumes"}, "values": {"r²SCAN_gap_without_the_coupling_eV": 2.6, "r²SCAN_gap_with_the_coupling_eV": 2.59, "valence_top_at": "near k = (0, 0, 0.28)", "conduction_bottom_at": "K", "valence_spin_splitting_meV": 0, "valence_spin_splitting_coefficient_α_eV_Å": 0, "conduction_spin_splitting_meV": 0, "conduction_spin_splitting_coefficient_α_eV_Å": 0}, "ground_state": {"method": "r²SCAN", "program": "dft", "energy_above_hull_meV_per_atom": 0, "magnetic_order": "none"}, "notes_on_the_results": {"notes": ["Without the coupling, neither edge is a threefold level that lies clear of the other bands, so no split-off energy is given."]}, "run_times": {"this_property": ["r²SCAN+SOC single point with band energies (12 atoms, 4×4×4 k-mesh, with a search for the band edges over many further k-points): 2.0 min on 16 vCPUs (AMD EPYC)."]}}